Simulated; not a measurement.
{"formula": "CoPd2O6", "space_group": "P-31m", "property": "Bader charges", "method": {"name": "r²SCAN+U+rVV10 (U = 2.3 eV on Co), with Bader's analysis of the density", "program": "our DFT code", "known_error": "In our tests on over 100 crystals, our DFT code's and VASP's mean charges of an element differed by 0.01 e in the median, and by about 0.3 e at most, in perchlorates, where our DFT code's match a calculation with all the electrons."}, "notes": ["A Bader charge is not an oxidation state: in a salt it's usually smaller, and in an alloy it also counts how the atoms share the space.", "Our own script averages the atoms' charges, and gives any maximum of the density on a bond between two like atoms of a non-metal or metalloid to those atoms.", "The remaining notes are on the crystal's structure and ground state.", "In our tests on oxides, the gap in r²SCAN with a U missed measured ones by 0.5 eV on average, and was about as often too wide as too narrow.", "r²SCAN+U+rVV10 can choose the wrong magnetic order, or give one to a crystal that really has none."], "structure": {"cell": {"a": 5.148, "c": 4.226}, "sites": [["Co", "1a", 0, 0, 0], ["Pd", "2c", "1/3", "2/3", 0], ["O", "6k", 0.3193, 0, 0.2248]], "relaxed_in": "r²SCAN+U+rVV10 (U = 2.3 eV on Co)", "starting_structure": "a calculated one from the Alexandria database"}, "values": {"mean_charges_e": {"Co": 1.65, "Pd": 1.5, "O": -0.78}, "mean_basin_volumes_Å3": {"Co": 7.1, "Pd": 11.3, "O": 11.2}}, "ground_state": {"method": "r²SCAN+U+rVV10", "program": "our DFT code", "energy_above_hull_meV_per_atom": 100, "magnetic_order": "antiferromagnetic"}, "run_times": {"this_property": ["Our DFT code, r²SCAN+U+rVV10 single point with Bader charges (18 atoms, 324 k-points, spin-polarised): 52 s on 16 vCPUs (AMD EPYC)."]}}